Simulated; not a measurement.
{"formula": "Li3ScSe3", "space_group": "R-3", "property": "spin–orbit splittings at the band edges", "method": {"name": "r²SCAN with spin–orbit coupling", "program": "dft", "known_error": "In our tests on 11 semiconductors with no atom heavier than tellurium, r²SCAN's split-off energies were typically 5% under the measured ones (in Carrier and Wei, arXiv:cond-mat/0403409), while its gaps are usually too narrow, and its spin splittings have had only one test against measurement (Sakano et al., arXiv:1205.3005)."}, "notes": ["The bands, and so the gap, were made self-consistent with spin–orbit coupling, with no atom moved.", "The crystal has an inversion, which with time reversal keeps every level twofold, so no band's spins are split.", "Coordinates of k are in the reciprocal axes of the conventional cell.", "The remaining notes are on the crystal's structure and ground state.", "The gap in r²SCAN is typically 20 to 30% too narrow, by our tests."], "caution": "Some of these results are doubtful; see the notes after them.", "structure": {"cell": {"a": 7.133, "c": 19.421}, "sites": [["Li", "18f", 0.0099, 0.3011, 0.119], ["Sc", "6c", 0, 0, 0.3338], ["Se", "18f", 0.0053, 0.3701, 0.9205]], "relaxed_in": "r²SCAN", "starting_structure": "a calculated one from the Alexandria database"}, "values": {"r²SCAN_gap_without_the_coupling_eV": 2.23, "r²SCAN_gap_with_the_coupling_eV": 2.16, "valence_top_at": "Γ", "conduction_bottom_at": "near k = (0.43, 0.08, 0.26)", "valence_spin_splitting_meV": 0, "valence_spin_splitting_coefficient_α_eV_Å": 0, "conduction_spin_splitting_meV": 0, "conduction_spin_splitting_coefficient_α_eV_Å": 0}, "ground_state": {"method": "r²SCAN", "program": "dft", "energy_above_hull_meV_per_atom": 51, "magnetic_order": "none"}, "notes_on_the_results": {"notes": ["Without the coupling, the valence edge at Γ has three levels within 333 meV. With it, the second pair of levels there lies 271 meV lower than the first, and the third 597 meV lower. The closest fit to one threefold level has a split-off energy of 394 meV. That doesn't count as a value, since levels so far apart may be unrelated, and fit by chance.", "Without the coupling, the conduction edge isn't a threefold level that lies clear of the other bands, so it gets no split-off energy."]}, "run_times": {"this_property": ["r²SCAN+SOC single point with band energies (14 atoms, 50 k-points, with a search for the band edges over many further k-points): 13 s on 16 vCPUs (Intel Xeon)."]}}